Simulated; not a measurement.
{"formula": "GdCuOTe", "space_group": "P4/nmm", "property": "magnetic ordering temperature, exchange couplings and magnons", "method": {"name": "r²SCAN fit to collinear orders' energies, with a classical Monte Carlo", "program": "The DFT code and UppASD 6.0.2", "known_error": "Our tests had too few crystals with such spins to give its error."}, "notes": ["These values belong to the calculated collinear order, which may well not be the real one, and another order would have others.", "The couplings are from the energies of collinear orders, with the relaxed crystal held. 14 runs were made, in cells of up to 32 atoms. The k-meshes have 16 to 64 points.", "The Curie–Weiss temperature is much rougher than an ordering temperature, and can have the wrong sign where couplings compete.", "A coupling's neighbours are the number of such pairs that an atom of its first site has, on average.", "With the same couplings, quantum spins S would have mean-field and Curie–Weiss temperatures (S + 1)/S times as large as these classical ones.", "The model leaves out the spins' dipolar energy, which matters where they order at a few kelvin.", "The values leave out spin–orbit coupling.", "The remaining notes are on the crystal's structure and ground state.", "The gap in r²SCAN is typically 20 to 30% too narrow, by our tests.", "With spin–orbit coupling a gap in r²SCAN is usually too narrow, so it needn't be nearer the real one than the gap without.", "r²SCAN can choose the wrong magnetic order, or give one to a crystal that really has none."], "caution": "Some of these results are doubtful; see the notes after them.", "values": {"neel_temperature_K": 2.8, "mean_field_temperature_K": 12, "curie_weiss_temperature_K": -26, "model_keeps_the_order": true, "magnon_bandwidth_meV": 0.87, "fastest_magnon_speed_km_per_s": 0.21, "mean_spins_with_what_they_induce_μB": {"Gd": 7.0}, "chief_couplings": [{"pair": "Gd–Gd", "distance_Å": 3.61, "neighbours": 4, "spins": "opposed", "J_meV": -1.23}, {"pair": "Gd–Gd", "distance_Å": 4.02, "neighbours": 4, "spins": "parallel", "J_meV": -0.47}]}, "structure": {"origin_choice": 2, "cell": {"a": 4.021, "c": 9.378}, "sites": [["Gd", "2c", 0.25, 0.25, 0.3818], ["Cu", "2a", 0.75, 0.25, 0], ["O", "2b", 0.75, 0.25, 0.5], ["Te", "2c", 0.25, 0.25, 0.8167]], "relaxed_in": "r²SCAN", "starting_structure": "a calculated one from the Open Quantum Materials Database"}, "ground_state": {"method": "r²SCAN", "program": "dft", "energy_above_hull_meV_per_atom": 33, "magnetic_order": "antiferromagnetic"}, "notes_on_the_results": {"notes": ["They are fitted to E = −Σ J e·e over pairs of unit vectors, so a positive J favours parallel spins. There are 5 couplings, out to 7.7 Å, which take in those of longer bonds. Of the couplings, 3 are too small to tell from none, and taken as none. The fit misses the energies by 0.05 meV per spin, where those energies span 5.0 meV per spin. So large a misfit could hide weak couplings that matter, so the results are rough.", "All of one atom's couplings add up to: Gd +3.05 meV. In such a sum each counts as positive where it favours this order. In the model, parallel spins lie 4.9 meV per spin above this order, with the structure held.", "In the model this order is stable against every small turn, so no spiral, canting or other order lies lower.", "In one direction its order has next to no stiffness, since its layers or chains are hardly coupled or since couplings cancel, and a lone layer or chain of such spins never quite orders. So the Monte Carlo's figure is only an estimate: the temperature at which the order spreads across the finite sample that was simulated, or across one of its layers. Whether and where the real crystal orders would depend on its anisotropy and on quantum fluctuations, which are left out. Couplings that oppose this order cancel 38% of those that favour it. The Monte Carlo's figure is sensitive to errors in that share.", "The magnons are from linear spin-wave theory without anisotropy. The long waves' speed in the slowest direction couldn't be settled."]}, "run_times": {"this_property": ["r²SCAN single point, 14 runs (spin-polarised): from 13 s (16 atoms, 36 k-points) to 2.3 min (32 atoms, 16 k-points) on 4 vCPUs (Intel Xeon), summing to 11 min.", "UppASD, classical Heisenberg Monte Carlo temperature scan with the model's ground state and spin waves (2 spins and 8 couplings per cell, supercells of some thousands of spins): 21 s on 16 vCPUs (Intel Xeon).", "Together these used 49 vCPU-minutes."]}}